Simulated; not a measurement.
{"formula": "Cu5SiSb", "space_group": "P4/mmm", "property": "orbital make-up of the electronic states", "method": {"name": "r²SCAN, with Löwdin's projections of the states", "program": "our DFT code", "known_error": "In our tests on 61 crystals, our DFT code and VASP agreed within 0.05 eV on a centre and 1 point on a share nine times in ten, but another choice of orbitals often changes a share by 10 to 60% of itself, and typically moves a centre by 0.1 eV, or by 0.3 for an early metal's d and 0.7 for a metal's p."}, "notes": ["Our DFT code projects the states on free atoms' orbitals, made orthogonal by Löwdin's method, and our own script averages over energy, so counts and shares are approximate.", "A shell's centre is the mean energy of the middle 80% of its filled states, over all its element's atoms, and its marks are the means around their 10% and 90% points. Its count includes its share of the bonds, so a formally empty shell has one too.", "Energies are from the Fermi level, and states are counted down to −12 eV, or −17 for Si 3p, Sb 5s and Sb 5p. A shell may have gaps between its marks, so its centre is a mean and needn't be a level. Weight in a distant band can pull a mark far out, and the centre too.", "Densities of states are of both spins, and are converged to about 5%, except beside narrow peaks and in dips. Those at the Fermi level are averaged over about 0.1 eV, so beside a steep edge they take in its tail.", "The rest of the states lies in shells that aren't named, such as most elements' outer s, or in no orbital, as between the atoms. Most metals' empty p shells aren't projected on, so their neighbours' counts and shares take in part of that weight.", "These states are calculated without spin–orbit coupling, which would split Sb 5p."], "values": {"filled_shells": {"Cu 3d": {"electrons_per_atom": 9.8, "centre_eV": -3.51, "lower_mark_eV": -4.9, "upper_mark_eV": -2.4}, "Si 3p": {"electrons_per_atom": 3.6, "centre_eV": -4.12, "lower_mark_eV": -6.8, "upper_mark_eV": -0.8}, "Sb 5s": {"electrons_per_atom": 1.7, "centre_eV": -10.3, "lower_mark_eV": -12.2, "upper_mark_eV": -3.0}, "Sb 5p": {"electrons_per_atom": 4.1, "centre_eV": -4.35, "lower_mark_eV": -7.1, "upper_mark_eV": -0.8}}, "states_at_the_fermi_level_per_eV_per_atom": 0.23, "mean_states_per_eV_per_atom_in_ranges_from_the_fermi_level": {"−1.5 to 0 eV": 0.36, "−0.3 to 0 eV": 0.25, "0 to 0.3 eV": 0.22, "0 to 1.5 eV": 0.2}, "shares_at_the_fermi_level_percent": {"Cu 3d": 28, "Si 3p": 27, "Sb 5p": 22, "Sb 5s": 3, "the rest": 20}, "states_at_the_fermi_level_per_eV_per_atom_of_its_element": {"Cu 3d": 0.089, "Si 3p": 0.43, "Sb 5s": 0.045, "Sb 5p": 0.34}}, "structure": {"cell": {"a": 4.028, "c": 6.073}, "sites": [["Cu", "1a", 0, 0, 0], ["Cu", "4i", 0, 0.5, 0.2928], ["Si", "1b", 0, 0, 0.5], ["Sb", "1c", 0.5, 0.5, 0]], "relaxed_in": "r²SCAN", "starting_structure": "a calculated one from the Alexandria database"}, "ground_state": {"method": "r²SCAN", "program": "our DFT code", "energy_above_hull_meV_per_atom": 101, "magnetic_order": "none"}, "notes_on_the_results": {"notes": ["Within 1.5 eV of the Fermi level the density of states, per eV and atom and averaged over about 0.1 eV, is highest (0.56) at the lower end of that range. Within 1.5 eV of the Fermi level it is lowest (0.17) at +1.30 eV."]}, "run_times": {"this_property": ["Our DFT code, r²SCAN single point with density of states (7 atoms, 486 k-points, 2,816-point k-mesh for the density of states): 46 s on 4 vCPUs (Intel Xeon)."]}}